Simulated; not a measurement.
{"formula": "NaZn2BO4", "space_group": "I-42m", "property": "refractive index and optical absorption", "method": {"name": "r²SCAN by independent particles, moved to HSE06's gap, without excitons, local fields, phonons or spin–orbit coupling", "program": "dft", "known_error": "In our tests on 54 crystals with direct gaps over 1.2 eV, it missed the refractive index measured below the gap by 3% on average, while Abbe numbers were about a quarter too high, and absorption near the edge was often only half the measured."}, "notes": ["The remaining notes are on the crystal's structure and ground state.", "The gap in r²SCAN is typically 20 to 30% too narrow, by our tests."], "values": {"refractive_index_at_long_wavelengths": 1.77, "electronic_permittivity": 3.13, "refractive_index_at_589_nm": 1.79, "refractive_index_at_589_nm_by_polarisation": {"across c": 1.8, "along c": 1.78}, "birefringence_at_long_wavelengths": 0.021, "birefringence_at_589_nm": 0.021, "abbe_number": 46, "onset_of_direct_absorption_at_1_per_μm_eV": 4.63, "onset_above_band_gap_eV": 0.25, "onset_of_direct_absorption_at_10_per_μm_eV": 5.51, "direct_absorption_at_589_nm_per_μm": 0, "efficiency_of_an_ideal_solar_cell_0.5_μm_thick_by_direct_absorption_percent": 0.0}, "structure": {"cell": {"a": 4.78, "c": 6.981}, "sites": [["Na", "2a", 0, 0, 0], ["Zn", "4d", 0, 0.5, 0.25], ["B", "2b", 0, 0, 0.5], ["O", "8i", 0.1827, 0.1827, 0.3811]], "relaxed_in": "r²SCAN", "starting_structure": "a calculated one from the Alexandria database"}, "ground_state": {"method": "r²SCAN", "program": "dft", "energy_above_hull_meV_per_atom": 33, "magnetic_order": "none"}, "notes_on_the_results": {"notes": ["Every transition is moved up by 1.25 eV, which makes the least direct gap 4.56 eV, as in HSE06. The band gap in HSE06 is 4.37 eV, and without phonons nothing is absorbed between the two.", "The transition across r²SCAN's least direct gap, at Γ, is allowed: its Kane energy 2|p|²/m is 2.07 eV, as a mean over polarisations (0.00 across c and 6.2 along c).", "Some polarisation reaches 1 per μm at 4.57 eV, and at 4.97 eV all of them do, a spread of 0.40 eV. By axis, it is first reached at 4.97 eV across c and 4.57 eV along c.", "Up to 12 eV, the mean ε₂, smoothed by 0.1 eV, has peaks of 2.3 at 8.7 eV and 2.5 at 9.8 eV.", "The onsets share the error of HSE06's gap. In our tests on crystals other than halides to which it gave 4 to 6 eV, HSE06 missed 14 measured band gaps by 0.4 eV on average, nearly always too narrow, and 28 edges of absorption by as much, either way."]}, "run_times": {"this_property": ["HSE06 single point with band energies (8 atoms, 75 k-points, bands at 3 k-points): 9 s on 16 vCPUs (Intel Xeon).", "r²SCAN single point with independent-particle optics (8 atoms, 200 k-points, 100-point k-mesh for the optics, 51 bands, k·p interpolation between the k-points): 23 s on 4 vCPUs (Intel Xeon).", "r²SCAN single point with independent-particle optics (8 atoms, 200 k-points, 1 k-point for the optics, 13 empty bands): 6 s on 4 vCPUs (Intel Xeon).", "Together these used 4.3 vCPU-minutes."]}}